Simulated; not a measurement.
{"formula": "PuPt2", "space_group": "Fd-3m", "property": "a calculation that gave no result", "of": {"calculation": "a slab", "settings": {"faces": 3, "most_electrons": 2100, "hybrid_electrons": 1200, "states": true, "thickness": 12, "hybrid": false}, "face": "(1 1 1)", "cut": "1 of 3"}, "method": {"name": "a slab, for the crystal as relaxed in r²SCAN", "program": "dft"}, "notes": ["The remaining notes are on the crystal's structure and ground state.", "A partly filled 5f shell has several states in r²SCAN, and a calculation can end in one that is up to 0.1 eV per atom above the lowest, with another gap and another ranking of the magnetic orders. In our tests, r²SCAN's volumes for metals with moments on plutonium ran from 6% too small to 10% too large.", "The ground state's moments on plutonium are the spins alone, without the orbital moments that spin–orbit coupling brings. The real moments on plutonium, and their order, may be quite different, and in many such metals they vanish.", "DFT can miss strong correlation in the 5f bands of plutonium, so the real states at the Fermi level may be quite different.", "r²SCAN can give a metal moments that are too large, or that the real one lacks, and can choose the wrong order."], "caution": "The crystal's structure or ground state is in some doubt; see the notes after the results.", "structure": {"origin_choice": 2, "cell": {"a": 7.703}, "sites": [["Pu", "8a", 0.125, 0.125, 0.125], ["Pt", "16d", 0.5, 0.5, 0.5]], "relaxed_in": "r²SCAN", "starting_structure": "a measured one from the Crystallography Open Database"}, "ground_state": {"method": "r²SCAN", "program": "dft", "energy_above_hull_meV_per_atom": 0, "magnetic_order": "ferromagnetic", "kind_of_order_is_decided_in_this_method": false}, "notes_on_the_results": {"notes": ["The slab of (1 1 1) gave no values. A run needed more time or memory than it was given.", "The remaining notes are on the crystal's structure and ground state.", "The magnetic order is undecided, since an order that lay near or below parallel spins in rougher runs has no final run on this structure.", "A distortion to a lower symmetry strains the crystal by up to 0.5% and shifts atoms by up to 0.03 Å, which is averaged out in the structure that is given."]}, "run_times": {"this_calculation": ["The learned potential PET-OMat, first guess at the structure, which DFT may not use (12 atoms): 11 s on 4 vCPUs (AMD EPYC).", "The learned potential PET-OMat, screening and relaxations of candidate slabs, 4 runs (at most 96 atoms): from 52 s (1 face) to 3.4 min (7 faces) on 16 vCPUs (AMD EPYC), summing to 6.9 min.", "r²SCAN relaxation in a fixed cell, with its SCF unconverged, 9 runs (spin-polarised, cell with vacuum): from 11 min (24 atoms, 49 k-points) to 4.7 h (60 atoms, 16 k-points) on 16 vCPUs, summing to 16 h.", "r²SCAN relaxation in a fixed cell, with its SCF unconverged (36 atoms, 28 k-points, spin-polarised, cell with vacuum): 76 s on one H100 GPU.", "r²SCAN relaxation in a fixed cell (60 atoms, 16 k-points, spin-polarised, cell with vacuum, 5 steps): 64 min on one H100 GPU.", "r²SCAN relaxation in a fixed cell, 2 runs (spin-polarised, cell with vacuum): 87 min (24 atoms, 49 k-points, 5 steps) and 4.0 h (36 atoms, 28 k-points, 4 steps) on 32 vCPUs (Intel Xeon).", "r²SCAN relaxation in a fixed cell (36 atoms, 28 k-points, spin-polarised, cell with vacuum, 5 steps): 50 min on 16 vCPUs (Intel Xeon).", "r²SCAN single point, with its SCF unconverged, 2 runs (60 atoms, 30 k-points, spin-polarised, cell with vacuum): 83 min to 5.2 h each on 32 vCPUs.", "r²SCAN single point, with its SCF unconverged, 2 runs (36 atoms, 60 k-points, spin-polarised, cell with vacuum): 36 to 94 min each on 16 vCPUs (Intel Xeon).", "r²SCAN single point, out of memory (60 atoms, 30 k-points, spin-polarised, cell with vacuum): 6 s on 32 vCPUs (Intel Xeon).", "r²SCAN relaxation in a fixed cell, out of memory, 3 runs (spin-polarised, cell with vacuum): from 3 s (48 atoms, 25 k-points) to 8 s (60 atoms, 16 k-points) on 32 vCPUs (Intel Xeon), summing to 18 s.", "r²SCAN relaxation in a fixed cell, unfinished (36 atoms, 28 k-points, spin-polarised, cell with vacuum): 5.0 h on 32 vCPUs (Intel Xeon).", "r²SCAN single point, 3 runs (spin-polarised, cell with vacuum): from 1.8 h (24 atoms, 100 k-points) to 2.4 h (36 atoms, 60 k-points) on 32 vCPUs, summing to 6.1 h.", "r²SCAN single point (12 atoms, 900 k-points, spin-polarised): 47 s on one H100 GPU.", "r²SCAN single point, 2 runs (spin-polarised): 5.4 min (12 atoms, 900 k-points) and 38 min (24 atoms, 100 k-points, cell with vacuum) on 16 vCPUs (Intel Xeon).", "Together these used 1050 vCPU-hours and 66 min of an H100."]}}